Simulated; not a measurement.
{"formula": "Tl2PdF4", "space_group": "C2/m", "property": "effective masses", "method": {"name": "r²SCAN without spin–orbit coupling or phonons, as the bare bands' conductivity masses, averaged over each edge's carriers at 300 K", "program": "The DFT code and BoltzTraP2 26.3.1"}, "notes": ["A carrier's mass is the harmonic mean over directions.", "The distance to the next band is the least at one k-point, among the states within 0.1 eV of the edge.", "Spin–orbit coupling on its heavy atoms can change the masses markedly.", "Coordinates of k are in the reciprocal axes of the conventional cell.", "The remaining notes are on the crystal's structure and ground state.", "In our tests on compounds of Rh, Ir, Pd, Pt or Au with oxygen or a halogen, the gap in r²SCAN was typically 30 to 50% narrower than HSE06's, which may itself be too wide."], "caution": "Some of these results are doubtful; see the notes after them.", "values": {"electron_mass_mₑ": 3.1, "electron_masses_by_direction_mₑ": {"along b": 1.8, "at 9° from c": 2.5, "at 9° from the normal to the bc plane": 32}, "electron_density_of_states_mass_mₑ": 6.8, "effective_density_of_conduction_states_at_300_K_per_cm3": 4.5e+20, "conduction_bottom_at": "near k = (0, 0.55, 0.5)", "distance_to_the_next_conduction_band_eV": 1.87, "hole_mass_mₑ": 1.6, "hole_masses_by_direction_mₑ": {"at 10° from [101]": 1.1, "along b": 1.5, "at 30° from [10−1]": 2.6}, "hole_density_of_states_mass_mₑ": 1.6, "effective_density_of_valence_states_at_300_K_per_cm3": 5e+19, "valence_top_at": "zone-boundary point k = (1, 0, 0.5)", "distance_to_the_next_valence_band_eV": 0.38}, "structure": {"cell": {"a": 9.812, "b": 6.047, "c": 4.506, "beta": 85.52}, "sites": [["Tl", "4i", 0.3413, 0, 0.296], ["Pd", "2a", 0, 0, 0], ["F", "8j", 0.1043, 0.2337, 0.1879]], "relaxed_in": "r²SCAN", "starting_structure": "a calculated one, made by putting other elements into a structure from the Materials Project or the Crystallography Open Database and relaxing it with the learned potential PET-OMat"}, "ground_state": {"method": "r²SCAN", "program": "dft", "energy_above_hull_meV_per_atom": 20, "magnetic_order": "none"}, "notes_on_the_results": {"notes": ["The gap of these bands, 1.88 eV, is well under HSE06's with spin–orbit coupling, 3.32, so their edges may be other states than the real ones, or have other shapes."], "on_the_method": {"known_error": "We have no test on bands as narrow as its electrons', whose masses depend strongly on the functional, and whose real carriers often hop as small polarons."}}, "run_times": {"this_property": ["r²SCAN single point with band energies, 2 runs (7 atoms, 72 k-points): 7 s (bands at 1 k-point) and 15 s (bands at 113 k-points) on 4 vCPUs (Intel Xeon).", "r²SCAN single point with band energies, 4 runs (7 atoms, 72 k-points): from 6 s (bands at 286 k-points) to 9 s (bands at 320 k-points) on 16 vCPUs (Intel Xeon), summing to 29 s.", "BoltzTraP2, band interpolation and Boltzmann transport (7 atoms, 3 bands, 623 irreducible k-points): 8 s on 4 vCPUs (AMD EPYC).", "Together these used 9.7 vCPU-minutes."]}}